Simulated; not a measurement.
{"formula": "Cs(NO3)2", "space_group": "C2/c", "property": "relaxed structure and formation energy", "method": {"name": "r²SCAN", "program": "dft", "known_error": "On oxides and halides in our tests, it missed measured formation enthalpies by 0.07 eV per atom and volumes by 1% on average. Its competing phases and elements may have used any of our builds. Put on one zero, their energies agreed within 0.13 meV per atom in nine of ten, but about one magnetic run in fifty ended in another state."}, "notes": ["The hull is built from a list of measured and predicted phases of these elements, in the same method. Most of those were relaxed by a learned potential and then loosely by DFT, which in a few left the potential's cell as it was.", "A label such as O1 counts that element's sites, in the structure's order.", "The formation energy is relative to bcc Cs, N₂ molecules and O₂ molecules.", "r²SCAN can give a metal moments that are too large, or that the real one lacks, and can choose the wrong order."], "caution": "Some of these results are doubtful; see the notes after them.", "values": {"formation_energy_eV_per_atom": -0.607, "energy_above_hull_meV_per_atom": 51, "cohesive_energy_eV_per_atom": 3.64, "band_gap_eV": 0.0, "states_at_fermi_level_per_eV_per_atom": 0.94, "unenhanced_sommerfeld_coefficient_mJ_per_K2_per_mol_of_atoms": 2.23, "density_g_per_cm3": 2.8, "volume_Å3_per_atom": 16.95, "magnetic_order": "ferromagnetic", "kind_of_order_is_decided_in_this_method": false, "net_moment_μB_per_formula_unit": 1.0, "dimensions_of_bonding": 3, "is_polar": false, "nearest_neighbours_Å": {"N–O": 1.24, "Cs–O": 3.22}, "neighbours": {"Cs": "12 O at 3.22 to 3.44 Å", "N": "3 O (2 at 1.24 and 1 at 1.25 Å)", "O1": "1 N at 1.24 Å and 2 Cs at 3.33 and 3.37 Å", "O2": "1 N at 1.24 Å and 2 Cs at 3.22 and 3.26 Å", "O3": "1 N at 1.25 Å and 2 Cs at 3.28 and 3.44 Å"}, "shortest_distances_of_other_pairs_Å": {"Cs–N": 3.73}, "lowest_mixture_of_other_formulas": [{"formula": "CsNO3", "space_group": "P3_1", "share_of_atoms": 0.556, "formation_energy_eV_per_atom": -1.072}, {"formula": "N2O4", "space_group": "Im-3", "share_of_atoms": 0.333, "formation_energy_eV_per_atom": -0.176, "structure_is_from": "the Materials Project"}, {"formula": "O2", "space_group": "C2/m", "share_of_atoms": 0.111, "formation_energy_eV_per_atom": -0.028, "structure_is_from": "the Materials Project"}], "energy_above_that_mixture_meV_per_atom": 51}, "structure": {"cell": {"a": 13.287, "b": 9.554, "c": 6.201, "beta": 129.16}, "sites": [["Cs", "4e", 0, 0.2445, 0.25], ["N", "8f", 0.2772, 0.0935, 0.9343], ["O", "8f", 0.1731, 0.0284, 0.7936], ["O", "8f", 0.2098, 0.2993, 0.1592], ["O", "8f", 0.1306, 0.551, 0.3284]], "relaxed_in": "r²SCAN", "before_relaxation": {"source": "a calculated one from the Alexandria database", "space_group": "C2/c", "cell": {"a": 12.945, "b": 8.965, "c": 7.845, "beta": 125.49}, "sites": [["Cs", "4e", 0, 0.2221, 0.25], ["N", "8f", 0.2469, 0.0816, 0.8647], ["O", "8f", 0.132, 0.0807, 0.7109], ["O", "8f", 0.182, 0.3127, 0.1114], ["O", "8f", 0.2097, 0.4763, 0.5048]]}}, "notes_on_the_results": {"notes": ["DFT reaches this structure both by itself and after a learned potential has taken the relaxation's first steps. No distortion of lower symmetry was looked for, except any that an order of spins or orbitals brings, so the crystal may be unstable against one.", "The states at the Fermi level are averaged over about 0.1 eV. Its bands overlap so little that this average may be what gives it most of them, so they and the Sommerfeld coefficient are only rough.", "The crystal's relaxation moved far from the starting structure.", "Another structure of this formula, one from Alexandria in space group C2/c too but with its atoms arranged differently, lies 10 meV per atom above the crystal.", "The magnetic order is undecided, since a rougher run with opposed spins, which are slight within the atomic spheres, ended near or below parallel spins and wasn't followed up.", "Any gap is under 0.05 eV, as the valence and conduction bands touch or nearly do. The crystal's carriers and moments are those of holes in its anions' p bands. A functional without exact exchange spreads such holes too far, and so can a hybrid on the same symmetric structure. A real crystal would probably trap them, on single anions or in bonds between two, and not be a magnetic metal."]}, "run_times": {"relaxation_and_ground_state": ["The learned potential PET-MAD, first guess at the structure, which DFT may not use (18 atoms): 14 s on 4 vCPUs (Intel Xeon).", "r²SCAN single point, 14 runs (18 atoms): from 8 s (24 k-points, spin-polarised) to 53 s (288 k-points) on 4 vCPUs, summing to 5.7 min.", "r²SCAN single point (18 atoms, 288 k-points, spin-polarised): 25 s on 16 vCPUs (Intel Xeon).", "r²SCAN relaxation, 5 runs (18 atoms): from 9 s (48 k-points, spin-polarised, 2 steps) to 58 s (5×5×5 k-mesh, spin-polarised, 16 steps) on 16 vCPUs, summing to 1.9 min.", "r²SCAN single point with band energies (18 atoms, 288 k-points, bands at 221 k-points, spin-polarised): 36 s on 16 vCPUs (AMD EPYC).", "r²SCAN single point with band energies (18 atoms, 288 k-points, bands at 27 k-points, spin-polarised): 3 s on one H100 GPU.", "Together these used 71 vCPU-minutes and 3 s of an H100."]}}